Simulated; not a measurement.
{"material": "amorphous Si₇₆B₂₄ oxynitride with 5% N", "nominal_atomic_percent": {"B": 8.47, "N": 3.24, "O": 61.48, "Si": 26.82}, "how_its_cells_were_made": "The learned potential PET-MAD-S 1.6 cooled 6 melts of about 102 atoms (starting temperature 4400 to 4500 K) at 120 K/ps, with its pressure corrected to DFT's, to 45% of their starting temperature, and then to 300 K in a few ps. VASP, in r²SCAN+rVV10 without spin, then relaxed each glass's atoms and volume at 0 K. Springs kept the hot anions from pairing. So fast a quench leaves more disorder than a real glass has, and the composition may really crystallise or unmix.", "cell": "Number 3 of 6. One cell's values scatter about the glass's.", "atoms_in_the_cell": {"B": 9, "N": 3, "O": 63, "Si": 27}, "structure": {"method": "A learned potential's quench, last relaxed in r²SCAN+rVV10 by our DFT code.", "cubic_cell_side_angstrom": 11.095, "positions_angstrom": {"B": [[4.46, 2.77, 8.64], [10.98, 3.13, 5.35], [2.59, 8.5, 8.97], [8.39, 5.69, 2.18], [8.12, 6.86, 6.54], [8.33, 0.97, 10.13], [6.27, 10.96, 9.42], [10.36, 5.56, 6.28], [3.17, 7.07, 10.95]], "N": [[10.12, 4.29, 5.66], [3.26, 8.35, 10.24], [0.28, 1.11, 10.76]], "O": [[5.75, 3.1, 3.82], [3.37, 5.91, 10.26], [9.45, 5.09, 9.14], [5.86, 2.82, 8.71], [2.5, 8.71, 5.9], [7.41, 4.9, 1.62], [9.35, 6.49, 6.1], [0.4, 5.94, 6.9], [7.34, 4.5, 5.4], [4.83, 9.32, 1.16], [10.0, 1.95, 2.03], [8.71, 2.77, 4.09], [7.14, 5.81, 10.2], [5.65, 6.79, 1.07], [6.63, 8.19, 3.05], [2.04, 1.33, 1.65], [4.68, 1.93, 1.7], [7.79, 6.75, 7.87], [10.66, 3.76, 0.08], [4.12, 1.76, 7.73], [7.22, 7.4, 5.64], [2.39, 4.85, 5.08], [2.28, 7.48, 3.64], [1.69, 7.55, 8.55], [7.23, 1.48, 2.36], [3.59, 3.52, 9.31], [9.19, 0.56, 9.15], [2.96, 5.57, 7.45], [0.44, 7.56, 1.81], [10.68, 2.77, 8.78], [11.09, 9.74, 3.27], [2.84, 3.61, 0.64], [1.18, 9.97, 1.01], [4.82, 4.3, 6.05], [2.8, 9.67, 8.24], [0.97, 5.03, 9.25], [6.42, 0.24, 8.09], [8.92, 5.36, 3.4], [10.98, 1.98, 6.07], [4.16, 6.75, 5.34], [9.08, 7.54, 10.09], [3.07, 11.03, 10.85], [1.37, 5.24, 2.66], [8.76, 1.97, 10.95], [8.83, 6.81, 1.54], [5.26, 10.15, 9.77], [2.87, 6.96, 1.18], [7.13, 0.38, 10.35], [7.3, 8.73, 0.57], [4.38, 10.56, 6.21], [9.78, 9.22, 0.96], [6.63, 9.87, 5.04], [6.34, 2.12, 6.14], [1.93, 0.16, 6.11], [2.99, 3.21, 3.19], [5.26, 4.37, 0.18], [9.03, 0.23, 3.72], [8.92, 8.82, 4.32], [5.15, 0.53, 3.82], [4.29, 9.12, 4.06], [10.51, 10.5, 5.73], [0.62, 3.17, 4.2], [0.37, 0.33, 8.04]], "Si": [[1.75, 6.77, 2.31], [3.32, 8.0, 4.72], [6.38, 5.47, 0.48], [10.73, 4.19, 9.59], [3.76, 4.39, 10.66], [8.38, 6.29, 9.3], [5.73, 1.75, 2.92], [5.77, 1.61, 7.56], [1.52, 6.02, 8.06], [8.75, 4.3, 4.62], [4.1, 9.75, 10.83], [0.39, 0.49, 6.43], [9.89, 10.1, 4.29], [6.06, 8.3, 1.52], [3.61, 5.37, 5.99], [0.07, 9.13, 1.78], [8.72, 1.61, 3.0], [10.71, 1.18, 9.16], [2.89, 10.08, 6.68], [7.34, 8.52, 4.49], [3.16, 2.49, 1.76], [1.82, 4.14, 3.77], [5.11, 10.33, 4.77], [6.05, 3.52, 5.35], [10.26, 2.22, 0.48], [1.63, 0.32, 0.45], [8.76, 8.05, 0.5]]}}, "density": {"method": "The volume that VASP's r²SCAN+rVV10 gave after the learned potential's quench.", "known_error": "It was 4% from the measured density (root mean square) in 45 oxide glasses and dense films.", "g_per_cm3": 2.32}, "thermal_conductivity": {"method": "Calculated by the harmonic theory of Allen and Feldman, in r²SCAN+rVV10 without spin, by our plane-wave PAW DFT code. That relaxed the cell's atoms again at its volume, to 0.003 eV/Å, and found its force constants by perturbation theory, at 500 eV and Γ. They were interpolated to 4×4×4 wavevectors, with the long-ranged forces of the Born charges. A mode's diffusivity sums its couplings to the others by the heat flux, and we gave that sum's delta function a Gaussian's standard deviation of 1.6 meV, which is four spacings of the lower half of the modes. The modes have Bose–Einstein statistics, and the structure is frozen at every temperature. Anharmonicity, the long free paths of sound waves, any electrons' heat and a film's interfaces are left out.", "known_error": "It usually reads low, and it failed its check on films. For about 55 bulk oxide glasses at room temperature, it gave a median 0.8 of the measured value, and 0.65 to 1.1 for eight in ten. About a quarter of those were measured as diffusivities, which we multiplied by our own heat capacities. For 19 oxide and nitride films the median was 0.8 too, but that range was 0.5 to 1.6, and it predicted the changes between one laboratory's films no better than assuming none. In–Zn and In–Ga–Zn oxides read 0.45 to 0.75, and no oxide of Hf or Zr could be checked. Other temperatures are nearly unchecked, and the cold values can be much lower still, as Si₃N₄'s was at 100 K.", "at_300_k_w_per_m_k": 0.918, "along_x_y_and_z_at_300_k_w_per_m_k": [0.913, 0.966, 0.876], "by_temperature_w_per_m_k": {"100 K": 0.441, "150 K": 0.622, "200 K": 0.75, "250 K": 0.845, "300 K": 0.918, "400 K": 1.02, "500 K": 1.09, "600 K": 1.13}}, "dielectric_response": {"method": "Perturbation theory in r²SCAN+rVV10 by our DFT code, on a shifted 2×2×2 mesh, with the ions' part from the harmonic modes at Γ. One soft mode can dominate that part in a cell.", "known_error": "These weren't themselves checked against measurements. In 356 oxide cells both constants were a median 2% above those of a method in VASP, whose static constant erred by about 25% against measured oxides. That one was 1.6 to 1.8 times too high for five of nine films with much La or Zr, and only 0.4 to 0.6 of the four highest measured constants, those of Nb₂O₅, SrTa₂O₆, LaLuO₃ and a bismuth borate.", "electronic_dielectric_constant": 2.29, "static_dielectric_constant": 4.03, "mean_born_charges_e": {"B": 2.21, "N": -1.91, "O": -1.62, "Si": 3.27}}, "run_times": ["r²SCAN+rVV10 relaxation, perturbation theory with a field and Allen–Feldman sums in our DFT code (102 atoms): 391 s on 16 vCPUs (AMD EPYC)."]}